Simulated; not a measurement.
{"material": "amorphous Hf₅₀Zr₂₇Si₂₃ oxide", "family": "amorphous high-κ oxides", "design": {"base": "Hf", "second": "Zr", "second_percent": 27, "third": "Si", "third_percent": 23, "fourth": null, "fourth_percent": 0, "nitrogen": 0}, "nominal_atomic_percent": {"Hf": 16.67, "O": 66.67, "Si": 7.67, "Zr": 9.0}, "method": "One cell of this glass, which learned potentials quenched from the melt and DFT then relaxed. One cell's values scatter about the glass's. Springs kept the hot anions from pairing. So fast a quench leaves more disorder than a real glass has, and the composition may really crystallise or unmix. VASP then calculated the cells in r²SCAN+rVV10 at one k-point, without spin. A cell counts as relaxed if no force is over 0.15 eV/Å. A learned potential proposes how the ions follow a strain or a field, and directions in which it slides are pinned. That can leave one cell's modulus a fifth too high. The moduli are Voigt's averages, an upper bound. Neighbours are counted within 1.32 times the cation's usual distance to its three nearest anions, and their means are over the cations. The mean bond length averages each kind of bond's median. The formation energy is from the elements' crystals and molecules, whose runs had their own cutoff and k-meshes, with no correction. The electrons' responses are plain r²SCAN's. The spectrum is of independent electrons on a finer mesh, with the empty bands raised by HSE06's shift. Tauc's line is fitted where α is 30,000 to 200,000 per cm, and no gap is given where it ends well below the cells' lowest transitions. The index is at 633 nm, from ε∞ in a finite field, with that spectrum's dispersion.", "check_against_measurements": {"summary": "Against measurements on dense films and bulk glasses of oxides and oxynitrides, this method's mean error, and its root-mean-square error in a change, were: density 1% low and 5% (45 cases); Young's modulus 18% low and 21% (29 cases); index 1% high and 3% (34 cases); dielectric constant κ 3% low and 37% (76 cases); Tauc gap 13% low and 23% (31 cases, and 1 with no value). Over amorphous materials of all sorts, they were 1% high and 2% for 50 bond lengths, and 1% high and 13% for 53 coordination numbers. No formation energy or thermal conductivity was compared.", "properties": {"density": {"bar": "met", "least_change_taken_as_resolved": "12%"}, "Young's modulus": {"bar": "missed, with an error in a change of 21% (23% among films), against a bar of 11% and 64% for predicting no change", "least_change_taken_as_resolved": "26%"}, "refractive index": {"bar": "missed, with an error in a change of 4.1% among films, against a bar of 3.5% and 19% for predicting no change", "least_change_taken_as_resolved": "7%"}, "dielectric constant κ": {"bar": "missed, with an error in a change of 37% (45% among films), against a bar of 15% and 90% for predicting no change", "least_change_taken_as_resolved": "57%"}, "Tauc gap": {"bar": "missed, with an error in a change of 23%, against a bar of 9% and 39% for predicting no change", "least_change_taken_as_resolved": "26%"}, "mean bond length": {"bar": "missed, with an error in a change of 2.7% among films, against a bar of 2% and 22% for predicting no change", "least_change_taken_as_resolved": "4%"}, "mean coordination number": {"bar": "missed, with an error in a change of 13% (15% among films), against a bar of 10% and 69% for predicting no change", "least_change_taken_as_resolved": "17%"}}}, "atoms_in_the_cell": {"Hf": 17, "O": 66, "Si": 7, "Zr": 9}, "density_g_per_cm3": 6.746, "youngs_modulus_gpa": 133.159, "mean_coordination": 5.848, "mean_bond_length_angstrom": 2.03, "formation_energy_ev_per_atom": -3.519, "bulk_modulus_gpa": 113.904, "shear_modulus_gpa": 51.013, "failures": [], "structure_from_the_learned_potential": {"cubic_cell_side_angstrom": 10.806, "positions_angstrom": {"Hf": [[1.461, 0.504, 7.818], [4.672, 1.234, 3.35], [7.525, 2.001, 1.919], [9.222, 9.076, 5.213], [7.367, 0.869, 5.167], [8.573, 8.05, 0.267], [0.149, 5.236, 1.454], [9.25, 2.687, 7.803], [0.897, 3.245, 10.015], [0.017, 1.22, 4.798], [8.142, 5.08, 10.319], [6.728, 7.944, 6.826], [3.792, 1.252, 0.102], [7.018, 4.527, 6.422], [1.722, 9.074, 5.137], [9.293, 0.261, 10.005], [4.15, 2.597, 6.467]], "O": [[2.486, 9.414, 7.167], [1.125, 3.287, 1.295], [3.436, 0.974, 7.494], [9.165, 2.306, 3.712], [6.086, 5.033, 9.933], [5.638, 3.314, 7.688], [3.11, 1.514, 2.024], [8.89, 1.117, 0.877], [10.521, 1.709, 9.229], [8.009, 1.537, 8.972], [6.984, 9.292, 1.015], [1.613, 5.208, 10.437], [9.839, 9.538, 0.633], [1.721, 5.421, 2.681], [7.3, 9.616, 5.596], [4.007, 9.854, 0.053], [2.422, 7.75, 10.482], [1.453, 0.256, 5.746], [10.422, 7.129, 1.127], [7.592, 4.383, 4.191], [7.428, 6.448, 5.527], [5.733, 1.295, 1.426], [9.295, 0.295, 5.718], [7.739, 2.48, 6.343], [0.929, 5.803, 5.343], [3.493, 9.903, 4.556], [5.114, 8.285, 5.752], [7.389, 3.393, 0.462], [6.029, 6.152, 7.633], [0.066, 10.068, 3.916], [4.366, 3.019, 10.4], [7.863, 6.32, 1.202], [6.5, 1.994, 3.739], [1.16, 6.821, 8.411], [3.378, 2.186, 4.594], [2.627, 3.62, 7.114], [9.043, 6.887, 9.522], [0.072, 4.047, 8.254], [9.147, 7.895, 3.562], [9.692, 4.933, 3.067], [5.454, 6.079, 3.559], [1.101, 7.668, 3.575], [8.073, 4.278, 8.35], [5.369, 0.848, 5.693], [5.694, 9.428, 7.93], [6.674, 8.156, 3.262], [9.547, 4.117, 5.79], [0.053, 9.967, 8.709], [5.766, 7.598, 9.836], [5.325, 10.106, 3.003], [0.119, 8.503, 6.22], [7.905, 10.666, 3.193], [3.823, 7.927, 1.919], [8.734, 8.147, 7.061], [0.169, 1.988, 6.742], [2.118, 1.543, 9.735], [8.026, 9.478, 9.56], [3.007, 7.348, 4.809], [0.892, 3.041, 4.375], [1.799, 9.545, 1.458], [9.923, 4.24, 10.792], [3.12, 4.93, 4.417], [5.298, 4.119, 5.387], [3.718, 6.034, 8.999], [4.513, 3.637, 2.799], [5.448, 0.801, 9.653]], "Si": [[5.321, 6.203, 9.135], [4.696, 4.726, 3.991], [9.149, 3.872, 4.212], [3.036, 8.741, 0.79], [6.826, 9.637, 2.589], [2.241, 6.435, 9.561], [1.937, 6.25, 4.156]], "Zr": [[0.894, 4.123, 6.359], [10.433, 8.062, 8.166], [2.398, 3.326, 2.967], [4.307, 10.061, 6.554], [4.6, 8.174, 3.752], [7.705, 6.365, 3.414], [5.945, 9.654, 9.916], [6.136, 2.783, 9.568], [0.132, 8.821, 2.233]]}}, "structure_relaxed_by_dft": {"cubic_cell_side_angstrom": 10.793, "positions_angstrom": {"Hf": [[1.446, 0.511, 7.819], [4.665, 1.241, 3.368], [7.528, 1.976, 1.932], [9.209, 9.073, 5.206], [7.357, 0.877, 5.174], [8.553, 8.034, 0.272], [0.151, 5.227, 1.429], [9.234, 2.683, 7.803], [0.909, 3.235, 9.997], [0.023, 1.217, 4.789], [8.132, 5.062, 10.302], [6.719, 7.942, 6.828], [3.781, 1.228, 0.119], [7.021, 4.533, 6.42], [1.713, 9.058, 5.136], [9.299, 0.254, 9.994], [4.155, 2.603, 6.476]], "O": [[2.478, 9.403, 7.179], [1.126, 3.277, 1.274], [3.421, 0.98, 7.473], [9.144, 2.299, 3.714], [6.082, 5.014, 9.916], [5.644, 3.309, 7.694], [3.099, 1.508, 2.04], [8.919, 1.135, 0.878], [10.527, 1.698, 9.203], [8.0, 1.541, 8.98], [6.976, 9.284, 1.019], [1.609, 5.204, 10.421], [9.826, 9.525, 0.623], [1.722, 5.413, 2.656], [7.282, 9.605, 5.57], [4.009, 9.829, 0.068], [2.401, 7.75, 10.458], [1.43, 0.239, 5.758], [10.401, 7.121, 1.122], [7.577, 4.382, 4.179], [7.437, 6.454, 5.522], [5.729, 1.281, 1.422], [9.282, 0.291, 5.706], [7.736, 2.479, 6.347], [0.914, 5.786, 5.31], [3.483, 9.898, 4.568], [5.113, 8.276, 5.746], [7.383, 3.371, 0.464], [6.021, 6.139, 7.614], [0.072, 10.055, 3.921], [4.336, 3.01, 10.409], [7.848, 6.308, 1.196], [6.496, 1.994, 3.743], [1.165, 6.792, 8.373], [3.371, 2.197, 4.608], [2.623, 3.623, 7.124], [9.02, 6.88, 9.504], [0.066, 4.043, 8.244], [9.14, 7.906, 3.534], [9.683, 4.923, 3.045], [5.461, 6.069, 3.549], [1.112, 7.663, 3.552], [8.08, 4.292, 8.33], [5.36, 0.862, 5.692], [5.7, 9.435, 7.915], [6.672, 8.148, 3.258], [9.531, 4.121, 5.778], [0.047, 9.95, 8.691], [5.782, 7.588, 9.808], [5.314, 10.093, 3.018], [0.116, 8.463, 6.205], [7.89, 10.678, 3.182], [3.791, 7.904, 1.934], [8.712, 8.182, 7.059], [0.161, 1.99, 6.724], [2.121, 1.513, 9.724], [8.016, 9.474, 9.554], [2.997, 7.338, 4.817], [0.888, 3.035, 4.357], [1.785, 9.552, 1.444], [9.913, 4.224, 10.762], [3.127, 4.928, 4.391], [5.302, 4.115, 5.386], [3.716, 6.03, 8.984], [4.524, 3.606, 2.798], [5.419, 0.8, 9.635]], "Si": [[5.319, 6.188, 9.12], [4.709, 4.71, 3.98], [9.139, 3.873, 4.199], [3.019, 8.727, 0.795], [6.814, 9.632, 2.591], [2.236, 6.43, 9.538], [1.937, 6.241, 4.136]], "Zr": [[0.891, 4.125, 6.36], [10.415, 8.041, 8.151], [2.397, 3.321, 2.956], [4.292, 10.055, 6.557], [4.598, 8.16, 3.756], [7.699, 6.362, 3.402], [5.943, 9.648, 9.904], [6.115, 2.774, 9.583], [0.12, 8.821, 2.23]]}}, "run_times": ["melt and quench on the learned potential PET-MAD-S 1.6 (with VASP's single points, to correct its pressure), 6 runs (99 to 102 atoms): 3,841 to 9,156 s each on 4 vCPUs (AMD EPYC, Intel Xeon).", "r²SCAN+rVV10 relaxation in VASP, 6 runs (99 to 102 atoms): 316 to 566 s each on 16 vCPUs (AMD EPYC, Intel Xeon).", "r²SCAN response to a field in VASP, 4 runs (99 to 102 atoms): 726 to 2,453 s each on 16 vCPUs (AMD EPYC).", "r²SCAN+rVV10 force constants in VASP, 4 runs (99 to 102 atoms): 542 to 671 s each on 16 vCPUs (AMD EPYC, Intel Xeon).", "r²SCAN+rVV10 elastic constants in VASP, 6 runs (99 to 102 atoms): 712 to 1,953 s each on 16 vCPUs (AMD EPYC, Intel Xeon).", "HSE06 levels in VASP, 4 runs (99 to 102 atoms): 176 to 293 s each on 16 vCPUs (AMD EPYC, Intel Xeon).", "r²SCAN optical spectrum in VASP, 4 runs (99 to 102 atoms): 448 to 1,290 s each on 16 vCPUs (AMD EPYC)."]}